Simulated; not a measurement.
{"formula": "KNa2MgH5", "space_group": "Immm", "property": "orbital make-up of the electronic states", "method": {"name": "r²SCAN, with Löwdin's projections of the states", "program": "our DFT code", "known_error": "In our tests on 61 crystals, our DFT code and VASP agreed within 0.05 eV on a centre and 1 point on a share nine times in ten, but another choice of orbitals often changes a share by 10 to 60% of itself, and typically moves a centre by 0.1 eV, or by 0.3 for an early metal's d and 0.7 for a metal's p."}, "notes": ["Our DFT code projects the states on free atoms' orbitals, made orthogonal by Löwdin's method, and our own script averages over energy, so counts and shares are approximate.", "A shell's centre is the mean energy of the middle 80% of its filled states, over all its element's atoms, and its marks are the means around their 10% and 90% points. Its count includes its share of the bonds, so a formally empty shell has one too.", "Energies are from the valence-band top, and states are counted down to −12 eV, or −17 for K 3p. A shell may have gaps between its marks, so its centre is a mean and needn't be a level. Weight in a distant band can pull a mark far out, and the centre too.", "The shares of the highest filled and the lowest empty state are means over any states that are degenerate with them. Those within 0.3 eV can differ, since a flatter band nearby can outweigh that state.", "The remaining notes are on the crystal's structure and ground state.", "The gap in r²SCAN is typically 20 to 30% too narrow, by our tests."], "caution": "Some of these results are doubtful; see the notes after them.", "structure": {"cell": {"a": 3.821, "b": 5.875, "c": 11.141}, "sites": [["K", "2a", 0, 0, 0], ["Na", "4j", 0.5, 0, 0.2839], ["Mg", "2c", 0.5, 0.5, 0], ["H", "2d", 0.5, 0, 0.5], ["H", "8l", 0, 0.2318, 0.3689]], "relaxed_in": "r²SCAN", "starting_structure": "a calculated one from the Alexandria database"}, "values": {"filled_shells": {"K 3p": {"electrons_per_atom": 6.0, "centre_eV": -13.29, "lower_mark_eV": -13.4, "upper_mark_eV": -13.2}, "H 1s": {"electrons_per_atom": 1.6, "centre_eV": -1.69, "lower_mark_eV": -3.7, "upper_mark_eV": -0.5}}, "shares_within_0.3_eV_of_the_valence_band_top_percent": {"H 1s": 97, "the rest": 3}, "shares_within_0.3_eV_of_the_conduction_band_bottom_percent": {"H 1s": 4, "the rest": 96}, "shares_of_the_highest_filled_state_percent": {"H 1s": 98, "the rest": 2}, "shares_of_the_lowest_empty_state_percent": {"H 1s": 1, "the rest": 99}}, "ground_state": {"method": "r²SCAN", "program": "our DFT code", "energy_above_hull_meV_per_atom": 24, "magnetic_order": "none"}, "notes_on_the_results": {"notes": ["The highest energy at which K 3p holds most of the states is −13.09 eV, and the next band begins 7.80 eV above that.", "The rest of the states lies in shells that aren't named, such as most elements' outer s, or in no orbital, as between the atoms. At the conduction-band bottom it is so large that the named shells are a poor description. Most metals' empty p shells aren't projected on, so their neighbours' counts and shares take in part of that weight."]}, "run_times": {"this_property": ["Our DFT code, r²SCAN single point with density of states (9 atoms, 7×7×7 k-mesh, 15×15×15 k-mesh for the density of states): 12 s on 16 vCPUs (AMD EPYC)."]}}